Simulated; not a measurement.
{"formula": "SrFe2(P2O7)2", "space_group": "P-1", "property": "band gap and magnetic moments under pressure", "method": {"name": "r²SCAN+U (U = 2.5 eV on Fe), from cells of slightly less and more volume with the shape and atoms relaxed, at 0 K", "program": "dft", "known_error": "In our tests of r²SCAN on nine mostly stiff crystals without moments, the gap's dE/d ln V was on average 1.0 eV from the measured one and its dE/dP 7 meV per GPa, though a soft crystal's error per GPa can be many times that, and those tests say nothing of a magnet's slopes."}, "notes": ["The remaining notes are on the crystal's structure and ground state.", "In our tests on oxides, the gap in r²SCAN with a U missed measured ones by 0.5 eV on average, and was about as often too wide as too narrow.", "r²SCAN+U can choose the wrong magnetic order, or give one to a crystal that really has none."], "caution": "Some of these results are doubtful; see the notes after them.", "structure": {"cell": {"a": 4.815, "b": 7.146, "c": 7.849, "alpha": 89.91, "beta": 87.62, "gamma": 72.87}, "sites": [["Sr", "1a", 0, 0, 0], ["Fe", "1b", 0, 0, 0.5], ["Fe", "1e", 0.5, 0.5, 0], ["P", "2i", 0.036, 0.3796, 0.2448], ["P", "2i", 0.3814, 0.2306, 0.7013], ["O", "2i", 0.0896, 0.1936, 0.3449], ["O", "2i", 0.112, 0.6474, 0.9198], ["O", "2i", 0.1793, 0.1005, 0.7078], ["O", "2i", 0.1899, 0.447, 0.6508], ["O", "2i", 0.3125, 0.4336, 0.2084], ["O", "2i", 0.3819, 0.8205, 0.4355], ["O", "2i", 0.4912, 0.2401, 0.8823]], "relaxed_in": "r²SCAN+U (U = 2.5 eV on Fe)", "starting_structure": "a measured one from the Crystallography Open Database"}, "values": {"gap_slope_with_pressure_meV_per_GPa": null, "gap_slope_with_log_volume_eV": null, "least_direct_gap_slope_with_log_volume_eV": null, "log_moment_slope_with_log_volume": 0.0, "hydrostatic_bulk_modulus_GPa": 69.3}, "ground_state": {"method": "r²SCAN+U", "program": "dft", "energy_above_hull_meV_per_atom": 0, "band_gap_eV": 2.82, "magnetic_order": "ferrimagnetic"}, "notes_on_the_results": {"notes": ["With 2% less and more volume (steps of 0.02 in ln V), and the shape and atoms relaxed, in the same magnetic order, the pressure changes by +1.45 and −1.32 GPa, which is a bulk modulus of 69.3 GPa. Each 1% of volume changes a by 0.32%, b by 0.07% and c by 0.48%, and the angles too.", "The r²SCAN+U gap changes by −2 meV when squeezed and by −29 meV when stretched. Those make no single slope. The squeezed side alone gives a dE/d ln V of 0.12 eV and the stretched side −1.43, and neither counts as a result.", "The least direct gap changes by +14 meV when squeezed and by −32 meV when stretched. Those make no single slope. The squeezed side alone gives a dE/d ln V of −0.68 eV and the stretched side −1.58, and neither counts as a result.", "The integral of the spin density's size, which is 0.47 μB per atom, changes by −0.01% when squeezed and by +0.01% when stretched, so d ln m/d ln V is 0.00.", "The remaining notes are on the crystal's structure and ground state.", "Its opposed Fe moments are equal, as in an antiferromagnet, and it counts as ferrimagnetic only because no symmetry relates their sites."]}, "run_times": {"this_property": ["r²SCAN+U relaxation in a fixed cell, 9 runs (21 atoms, 160 k-points, spin-polarised): from 51 s (4 steps) to 82 s (6 steps) on 16 vCPUs (AMD EPYC), summing to 10 min.", "r²SCAN+U single point with band energies, 3 runs (21 atoms, 160 k-points, spin-polarised): from 32 s (bands at 65 k-points) to 35 s (bands at 84 k-points) on 16 vCPUs (AMD EPYC), summing to 1.7 min.", "Together these used 3.1 vCPU-hours."]}}